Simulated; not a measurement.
{"formula": "Sc2HfAl3", "space_group": "Imma", "property": "Bader charges", "method": {"name": "r²SCAN, with Bader's analysis of the density", "program": "our DFT code", "known_error": "In our tests on over 100 crystals, our DFT code's and VASP's mean charges of an element differed by 0.01 e in the median, and by about 0.3 e at most, in perchlorates, where our DFT code's match a calculation with all the electrons."}, "notes": ["Sites are numbered by element in the order of the structure's list, and are given only where an element's atoms differ by 0.05 e or more.", "A Bader charge is not an oxidation state: in a salt it's usually smaller, and in an alloy it also counts how the atoms share the space.", "Our own script averages the atoms' charges, and gives any maximum of the density on a bond between two like atoms of a non-metal or metalloid to those atoms.", "Electrons between the atoms, as in an electride, count as an atom's unless the density has a maximum there.", "The values leave out spin–orbit coupling."], "caution": "The crystal's structure or ground state is in some doubt; see the notes after the results.", "values": {"mean_charges_e": {"Sc": 1.24, "Hf": 0.58, "Al": -1.02}, "charges_of_unlike_sites_e": {"Al1": -1.1, "Al2": -0.98}, "mean_basin_volumes_Å3": {"Sc": 12.6, "Hf": 18.8, "Al": 23.4}}, "structure": {"cell": {"a": 4.272, "b": 8.349, "c": 12.806}, "sites": [["Sc", "4e", 0, 0.25, 0.1668], ["Sc", "4e", 0, 0.25, 0.4988], ["Hf", "4e", 0, 0.25, 0.8337], ["Al", "4a", 0, 0, 0], ["Al", "8h", 0, 0.0042, 0.6678]], "relaxed_in": "r²SCAN", "starting_structure": "a calculated one from the Alexandria database"}, "ground_state": {"method": "r²SCAN", "program": "our DFT code", "energy_above_hull_meV_per_atom": 46, "magnetic_order": "ferromagnetic", "kind_of_order_is_decided_in_this_method": false}, "notes_on_the_results": {"notes": ["The remaining notes are on the crystal's structure and ground state.", "The magnetic order is undecided, since the lowest states are too close to rank with confidence. DFT often gives a metal weak moments that the real one lacks, so this one's may not be real."]}, "run_times": {"this_property": ["Our DFT code, r²SCAN single point with Bader charges (12 atoms, 576 k-points, spin-polarised): 47 s on 16 vCPUs (AMD EPYC)."]}}